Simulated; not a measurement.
{"formula": "YAg6Al6", "space_group": "Immm", "property": "Bader charges", "method": {"name": "r²SCAN, with Bader's analysis of the density", "program": "our DFT code", "known_error": "In our tests on over 100 crystals, our DFT code's and VASP's mean charges of an element differed by 0.01 e in the median, and by about 0.3 e at most, in perchlorates, where our DFT code's match a calculation with all the electrons."}, "notes": ["Sites are numbered by element in the order of the structure's list, and are given only where an element's atoms differ by 0.05 e or more.", "A Bader charge is not an oxidation state: in a salt it's usually smaller, and in an alloy it also counts how the atoms share the space.", "Our own script averages the atoms' charges, and gives any maximum of the density on a bond between two like atoms of a non-metal or metalloid to those atoms.", "Electrons between the atoms, as in an electride, count as an atom's unless the density has a maximum there."], "caution": "The crystal's structure or ground state is in some doubt; see the notes after the results.", "values": {"mean_charges_e": {"Y": 1.68, "Ag": -0.96, "Al": 0.68}, "charges_of_unlike_sites_e": {"Ag1": -0.75, "Ag2": -0.82, "Ag3": -1.33, "Al1": 0.57, "Al2": 0.74}, "mean_basin_volumes_Å3": {"Y": 16.1, "Ag": 22.2, "Al": 12.7}}, "structure": {"cell": {"a": 5.36, "b": 9.016, "c": 9.321}, "sites": [["Y", "2a", 0, 0, 0], ["Ag", "4g", 0, 0.3396, 0], ["Ag", "4i", 0, 0, 0.3466], ["Ag", "4j", 0.5, 0, 0.1944], ["Al", "4h", 0, 0.2693, 0.5], ["Al", "8k", 0.25, 0.25, 0.25]], "relaxed_in": "r²SCAN", "starting_structure": "a calculated one from the Alexandria database"}, "ground_state": {"method": "r²SCAN", "program": "our DFT code", "energy_above_hull_meV_per_atom": 8, "magnetic_order": "none"}, "notes_on_the_results": {"notes": ["The remaining notes are on the crystal's structure and ground state.", "Learned potentials relaxed some other structures of this formula and put them higher, and DFT didn't calculate them, so one may still be lower."]}, "run_times": {"this_property": ["Our DFT code, r²SCAN single point with Bader charges (13 atoms, 384 k-points): 14 s on 16 vCPUs (AMD EPYC)."]}}